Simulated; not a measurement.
{"formula": "CoMnN2", "space_group": "I-42d", "property": "plasma frequency and Fermi velocity", "method": {"name": "r²SCAN", "program": "The DFT code and BoltzTraP2 26.3.1", "known_error": "In our tests on 28 metals, its plasma frequencies missed the measured ones by 13% in the median and were mostly too high, most of all in the magnets Fe and FeSn, at 1.7 and 2.6 times the measured."}, "notes": ["BoltzTraP2 interpolated the bands from 1590 irreducible k-points. The sums over the Fermi surface are at 300 K, without spin–orbit coupling. The plasma frequency is Drude's, unscreened. All electrons are taken to have one mean free path λ, which isn't calculated. Correlations that make electrons heavier are left out.", "These are the figures of the magnetic order that is given, and can change much with that order.", "The remaining notes are on the crystal's structure and ground state.", "r²SCAN can give a metal moments that are too large, or that the real one lacks, and can choose the wrong order.", "r²SCAN puts the magnetic metals Cr, Fe and Co too low in energy beside many of their compounds, so this crystal's energy above the hull may be too high."], "values": {"plasma_frequency_eV": 1.87, "rms_fermi_velocity_1e5_m_per_s": 2.35, "resistivity_times_mean_free_path_1e-16_ohm_m2": 37.4, "lowest_plasma_frequency_eV": 1.84, "highest_plasma_frequency_eV": 1.92, "resistivity_times_mean_free_path_along_best_axis_1e-16_ohm_m2": 36.3, "resistivity_times_mean_free_path_along_worst_axis_1e-16_ohm_m2": 38.1, "spin_polarisation_of_current_percent": 99}, "structure": {"cell": {"a": 4.33, "c": 8.751}, "sites": [["Co", "4a", 0, 0, 0], ["Mn", "4b", 0, 0, 0.5], ["N", "8d", 0.2638, 0.25, 0.125]], "relaxed_in": "r²SCAN", "starting_structure": "a calculated one from the Alexandria database"}, "ground_state": {"method": "r²SCAN", "program": "dft", "energy_above_hull_meV_per_atom": 52, "magnetic_order": "ferrimagnetic"}, "notes_on_the_results": {"notes": ["The plasma frequency is 1.84 eV in the ab plane and 1.92 along c, with a root mean square of 1.87.", "The resistivity times λ is 38.1 × 10⁻¹⁶ Ω m² in the ab plane and 36.3 along c, with a harmonic mean of 37.4.", "The mean plasma frequency is 0.15 eV for the spin of the positive moments and 1.86 eV for the spin of the negative moments, which add in squares. In these sums the two spins have 0.00 and 0.24 states per eV and atom. With one relaxation time, the current's spin polarisation is 99%, in favour of the spin of the negative moments."]}, "run_times": {"this_property": ["r²SCAN single point with band energies, 6 runs (8 atoms, 1,024 k-points, spin-polarised): from 13 s (bands at 89 k-points) to 26 s (bands at 795 k-points) on 16 vCPUs (AMD EPYC), summing to 2.0 min.", "BoltzTraP2, band interpolation and Boltzmann transport, 3 runs (8 atoms, 8 bands): from 5 s (89 irreducible k-points) to 16 s (1,590 irreducible k-points) on 4 vCPUs (AMD EPYC), summing to 26 s.", "Together these used 34 vCPU-minutes."]}}